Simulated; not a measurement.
{"formula": "CrTiSbO6", "space_group": "P4_2nm", "property": "altermagnetism and spin splitting", "method": {"name": "r²SCAN+U (U = 1 eV on Cr and 1.4 eV on Ti)", "program": "dft", "known_error": "Its classing of a given order agreed with a second analysis for all 137 antiferromagnets in our tests, so it is as sure as the calculated order and structure."}, "notes": ["The values leave out spin–orbit coupling.", "The remaining notes are on the crystal's structure and ground state.", "In our tests on oxides, the gap in r²SCAN with a U missed measured ones by 0.5 eV on average, and was about as often too wide as too narrow.", "r²SCAN+U can choose the wrong magnetic order, or give one to a crystal that really has none."], "values": {"is_altermagnet": false, "largest_spin_moment_within_a_sphere_μB": 2.43, "best_other_order_less_best_altermagnet_meV_per_magnetic_atom": -1.1}, "structure": {"cell": {"a": 4.607, "c": 9.083}, "sites": [["Cr", "2a", 0, 0, 0], ["Ti", "2a", 0, 0, 0.3299], ["Sb", "2a", 0, 0, 0.6663], ["O", "4c", 0.1941, 0.1941, 0.4986], ["O", "4c", 0.1945, 0.1945, 0.1693], ["O", "4c", 0.1961, 0.1961, 0.8324]], "relaxed_in": "r²SCAN+U (U = 1 eV on Cr and 1.4 eV on Ti)", "starting_structure": "a calculated one from the Materials Project"}, "ground_state": {"method": "r²SCAN+U", "program": "dft", "energy_above_hull_meV_per_atom": 2, "magnetic_order": "antiferromagnetic"}, "notes_on_the_results": {"notes": ["In the calculated order, spins are opposed in all of the Cr–Cr pairs at 4.61 Å and in half at 5.59 Å. The real crystal's pattern can be another.", "It isn't an altermagnet, since a translation takes one spin's atoms to the other's, which makes the two spins' bands the same at every k-point. Of the orders that were searched, the best altermagnet lies 1.1 meV per Cr higher. That compares the best order of each sort on the structure and k-points of the search's rougher runs, and so leaves out what each gains by relaxing."]}}